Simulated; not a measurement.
{"formula": "NaCuMgSe2", "space_group": "P2/c", "property": "refractive index and optical absorption", "method": {"name": "r²SCAN by independent particles, moved to HSE06's gap, without excitons, local fields, phonons or spin–orbit coupling", "program": "dft", "known_error": "In our tests on 54 crystals with direct gaps over 1.2 eV, it missed the refractive index measured below the gap by 3% on average, while Abbe numbers were about a quarter too high, and absorption near the edge was often only half the measured."}, "notes": ["The onsets share the error of HSE06's gap. In our tests on 80 compounds of Cu or Ag, HSE06 missed the measured gap by 0.35 eV on average, and was usually too narrow.", "Coordinates of k are in the reciprocal axes of the conventional cell.", "The remaining notes are on the crystal's structure and ground state.", "r²SCAN puts Cu's and Ag's filled d levels too high, so such a compound's gap is typically 0.6 to 1.1 eV too narrow, and can close."], "values": {"refractive_index_at_long_wavelengths": 2.21, "electronic_permittivity": 4.89, "refractive_index_at_589_nm": 2.33, "refractive_index_at_589_nm_by_polarisation": {"at 38° from a": 2.31, "at 49° from c": 2.33, "along b": 2.36}, "birefringence_at_long_wavelengths": 0.045, "birefringence_at_589_nm": 0.052, "abbe_number": 13, "onset_of_direct_absorption_at_1_per_μm_eV": 3.61, "onset_above_band_gap_eV": 0.5, "onset_of_direct_absorption_at_10_per_μm_eV": 3.88, "direct_absorption_at_589_nm_per_μm": 0, "efficiency_of_an_ideal_solar_cell_0.5_μm_thick_by_direct_absorption_percent": 0.8}, "structure": {"cell": {"a": 6.791, "b": 5.109, "c": 6.922, "beta": 101.15}, "sites": [["Na", "2e", 0, 0.3238, 0.25], ["Cu", "2b", 0.5, 0.5, 0], ["Mg", "2f", 0.5, 0.9954, 0.25], ["Se", "4g", 0.2489, 0.2072, 0.9545]], "relaxed_in": "r²SCAN", "starting_structure": "a calculated one from the Alexandria database"}, "ground_state": {"method": "r²SCAN", "program": "dft", "energy_above_hull_meV_per_atom": 76, "magnetic_order": "none"}, "notes_on_the_results": {"notes": ["Every transition is moved up by 0.67 eV, which makes the least direct gap 3.30 eV, as in HSE06. The band gap in HSE06 is 3.11 eV, and without phonons nothing is absorbed between the two.", "The transition across r²SCAN's least direct gap, at a point near k = (0, 0.04, 0), is forbidden or nearly so: its Kane energy 2|p|²/m is under 0.01 eV. The first transition at that point whose mean Kane energy is 1 eV or more lies 0.40 eV higher.", "Direct absorption that is under 1 per μm, but can still matter in a thick piece, begins at the least direct gap of 3.30 eV.", "Some polarisation reaches 1 per μm at 3.58 eV, and at 3.72 eV all of them do, a spread of 0.14 eV. The first polarisation lies at 3° from c and the last at 5° from a, 87° apart.", "Up to 10 eV, the mean ε₂, smoothed by 0.1 eV, has a peak of 7.5 at 4.7 eV.", "Sunlight (AM1.5G) offers 1.3 mA/cm² above the band gap of 3.11 eV, of which a film 500 nm thick on a mirror, with no reflection at its front, absorbs 0.3 by direct transitions. With only the radiative loss of a perfect absorber with that gap, a film's efficiency would be 0.8%."]}, "run_times": {"this_property": ["HSE06 single point with band energies (10 atoms, 48 k-points, bands at 6 k-points): 12 s on 16 vCPUs (AMD EPYC).", "r²SCAN single point with independent-particle optics (10 atoms, 72 k-points, 114 bands, k·p interpolation between the k-points): 2.2 min on 4 vCPUs (Intel Xeon).", "r²SCAN single point with independent-particle optics (10 atoms, 72 k-points, 1 k-point for the optics, 20 empty bands): 47 s on 4 vCPUs (Intel Xeon).", "Together these used 15 vCPU-minutes."]}}